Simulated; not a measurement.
{"formula": "PdS2", "space_group": "Pbca", "property": "infrared spectrum", "method": {"name": "r²SCAN+rVV10, from the harmonic vibrations at Γ and the Born charges, with the response to a field in r²SCAN", "program": "dft", "known_error": "In our tests of r²SCAN on 200 measured infrared and Raman lines of 41 crystals, half of the frequencies were within 1.6% and nine in ten within 7%, soft ones worst, but no intensity was compared with a measurement."}, "notes": ["By symmetry, the optical modes are 3Ag + 3B1g + 3B2g + 3B3g, seen in Raman spectra alone; 5B1u + 5B2u + 5B3u, seen in infrared spectra alone; and 6Au, seen in neither.", "The lines are at their harmonic, transverse frequencies. Stability away from Γ wasn't calculated. Only some are described one by one, mostly the strongest. Intensities are areas, averaged over directions and for a mole of the formula as it's written. A relative one has the largest as 100, and is null where symmetry forbids the line. Brackets give the direction of the field that is absorbed. Only the main shares of the kinetic energy are given. A line with no motion named may still stretch bonds."], "caution": "The crystal's structure or ground state is in some doubt; see the notes after the results.", "structure": {"cell": {"a": 5.479, "b": 5.562, "c": 7.512}, "sites": [["Pd", "4a", 0, 0, 0], ["S", "8c", 0.1049, 0.1104, 0.4175]], "relaxed_in": "r²SCAN+rVV10", "starting_structure": "a measured one from the Crystallography Open Database"}, "values": {"infrared_active_lines": 15, "strongest_line_cm-1": null}, "ground_state": {"method": "r²SCAN+rVV10", "program": "dft", "energy_above_hull_meV_per_atom": 0, "magnetic_order": "none"}, "notes_on_the_results": {"notes": ["In r²SCAN+rVV10 the gap is only 0.07 eV, which is too small for us to rely on the response to a field. So the spectrum's numbers are only as calculated, and none but the number of lines counts as a value.", "Of the other modes, the infrared spectrum allows those at 58, 91, 151, 163, 337 and 338 cm⁻¹, and forbids those at 34, 90, 162, 179, 242, 244, 245, 250, 292, 340, 351, 351, 380, 383, 454, 458 and 476 cm⁻¹.", "The Born charges, as means over directions and each element's atoms, are −0.36 for Pd and 0.18 for S.", "The remaining notes are on the crystal's structure and ground state.", "Learned potentials relaxed some other structures of this formula and put them higher, and DFT didn't calculate them, so one may still be lower.", "In r²SCAN+rVV10, a gap as narrow as this crystal's is often half the real one, or less."]}, "run_times": {"this_property": ["r²SCAN+rVV10 finite-difference Γ-point phonons with their ground state (12 atoms, 96 k-points): 1.8 min on 16 vCPUs (AMD EPYC).", "r²SCAN DFPT permittivity and Born charges with their ground state (12 atoms, 96 k-points, 384-point k-mesh for the field's response in a reduced basis): 1.8 min on 16 vCPUs (Intel Xeon).", "Together these used 57 vCPU-minutes."]}}